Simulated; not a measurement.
{"formula": "TiTa(PO4)3", "space_group": "R3c", "property": "electronic permittivity and Born charges", "method": {"name": "HSE06 perturbation theory, with the ions held, on the structure from r²SCAN", "program": "dft", "known_error": "In our tests of HSE06 on 19 crystals without moments, the electronic permittivity was typically 2% from the measured one, and at worst 35% too low."}, "notes": ["The indices and the reflectance, at normal incidence, hold well below the gap and above the vibrations, and the polarisability is by Clausius and Mossotti's relation. A single permittivity is a mean over directions, and the single index and the reflectance follow from the mean electronic permittivity. The principal indices are listed lowest first, and the birefringence is their spread.", "Tensors have x along a and y in the plane of a and b, and a Born tensor is that of the atom at its site's listed position, with a row for each direction of the field. An element's sites are numbered in the structure's order.", "The structure's stability wasn't tested in HSE06.", "The values leave out spin–orbit coupling.", "The remaining notes are on the crystal's structure and ground state.", "In a wide-gap oxide of Ti, V, Nb, Ta, Mo or W, the gap in r²SCAN is typically 0 to 15% below the measured edge of absorption, by our tests."], "structure": {"cell": {"a": 8.615, "c": 22.071}, "sites": [["Ti", "6a", 0, 0, 0.002], ["Ta", "6a", 0, 0, 0.2195], ["P", "18b", 0.0071, 0.2853, 0.1095], ["O", "18b", 0.0341, 0.1984, 0.054], ["O", "18b", 0.0286, 0.2011, 0.7679], ["O", "18b", 0.1656, 0.4698, 0.8327], ["O", "18b", 0.1692, 0.4693, 0.1195]], "relaxed_in": "r²SCAN", "starting_structure": "a calculated one from the Materials Project"}, "values": {"electronic_permittivity": 3.1, "refractive_index": 1.76, "principal_refractive_indices": [1.737, 1.772, 1.772], "birefringence": 0.035, "reflectance_below_the_gap": 0.076, "electronic_polarisability_Å3_per_formula_unit": 23.2, "electronic_permittivity_tensor": [[3.14, 0, 0], [0, 3.14, 0], [0, 0, 3.02]], "born_charges_e": [{"site": "Ti", "mean": 6.06, "tensor": [[6.12, -0.2, 0], [0.2, 6.12, 0], [0, 0, 5.94]]}, {"site": "Ta", "mean": 6.93, "tensor": [[7.03, 0.24, 0], [-0.24, 7.03, 0], [0, 0, 6.74]]}, {"site": "P", "mean": 4.82, "tensor": [[4.78, -0.26, 0.47], [-0.23, 5.17, 0.28], [1.21, 0.72, 4.5]]}, {"site": "O1", "mean": -2.15, "tensor": [[-1.52, 0.7, 0.7], [0.7, -2.39, -1.39], [0.55, -1.29, -2.55]]}, {"site": "O2", "mean": -2.41, "tensor": [[-1.57, 1.1, 0.55], [1.14, -3.91, -1.24], [0.77, -1.53, -1.76]]}, {"site": "O3", "mean": -2.23, "tensor": [[-1.6, -0.79, -0.81], [-0.78, -2.42, -1.47], [-0.65, -1.34, -2.66]]}, {"site": "O4", "mean": -2.35, "tensor": [[-1.5, -0.98, -0.51], [-1.03, -3.81, -1.23], [-0.71, -1.49, -1.76]]}]}, "ground_state": {"method": "r²SCAN", "program": "dft", "energy_above_hull_meV_per_atom": 0, "magnetic_order": "none"}, "run_times": {"this_property": ["HSE06 single point (34 atoms, 9 k-points): 45 s on 16 vCPUs (Intel Xeon).", "HSE06 DFPT permittivity and Born charges with their ground state (34 atoms, 9 k-points, further k-points of its own for the field's response): 63 s on 32 vCPUs (Intel Xeon).", "Together these used 46 vCPU-minutes."]}}